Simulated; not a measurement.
{"formula": "LuHS", "space_group": "P-6m2", "property": "electric field gradients and quadrupole couplings", "method": {"name": "r²SCAN", "program": "dft", "known_error": "In our tests on 74 crystals, 83 quadrupole couplings of various elements lay typically 10% from the measured ones, and within 25% four times in five, though small ones can be far off."}, "notes": ["The gradients are for atoms at rest. Vzz is the tensor's principal value of largest size. A coupling is the size of eQVzz/h, for the isotope's tabulated quadrupole moment Q (Stone, IAEA, INDC(NDS)-0833, 2021).", "Spin–orbit coupling is left out, which can move the gradients at and beside Lu. In our tests it moved some heavy elements' by next to nothing, and Bi's in Bi₂Se₃ by over half.", "Our tests had no ²H.", "The remaining notes are on the crystal's structure and ground state.", "The gap in r²SCAN is typically 20 to 30% too narrow, by our tests."], "values": {"sites": {"Lu": {"Vzz_1e21_V_per_m2": 8.25, "asymmetry": 0.0, "isotope": "175Lu", "quadrupole_coupling_size_MHz": 696, "highest_NQR_line_MHz": 149}, "H": {"Vzz_1e21_V_per_m2": -0.61, "asymmetry": 0.0, "isotope": "2H", "quadrupole_coupling_size_MHz": 0.042, "highest_NQR_line_MHz": 0.032}, "S": {"Vzz_1e21_V_per_m2": 1.93, "asymmetry": 0.0, "Vzz_axis": "along c", "isotope": "33S", "quadrupole_coupling_size_MHz": 3.23, "highest_NQR_line_MHz": 1.62}}}, "structure": {"cell": {"a": 3.638, "c": 3.661}, "sites": [["Lu", "1a", 0, 0, 0], ["H", "1c", "1/3", "2/3", 0], ["S", "1f", "2/3", "1/3", 0.5]], "relaxed_in": "r²SCAN", "starting_structure": "a calculated one, made by putting other elements into a structure from the Materials Project or the Crystallography Open Database and relaxing it with the learned potential PET-OMat"}, "ground_state": {"method": "r²SCAN", "program": "dft", "energy_above_hull_meV_per_atom": 0, "magnetic_order": "none"}, "notes_on_the_results": {"notes": ["By Löwdin's projections, S's p orbital along the axis of Vzz holds 1.52 electrons, and the two across it 1.57 each on average. These counts move charge from anions to cations, so they compare only between sites with like neighbours, and to about 0.03 electron. In our tests an imbalance of under 0.2 electron followed the gradient poorly."]}, "run_times": {"this_property": ["r²SCAN single point with electric field gradients (3 atoms, 10×10×10 k-mesh): 6 s on 4 vCPUs (Intel Xeon).", "r²SCAN single point (3 atoms, 10×10×10 k-mesh): 7 s on 4 vCPUs (Intel Xeon).", "Together these used 52 vCPU-seconds."]}}